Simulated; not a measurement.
{"fragment": "CH3CH2CH2", "formula": "C3H7", "face": "Al₃Sc(111)", "about": "Part of a network of reactions for the thermal atomic layer deposition of Al3Sc on itself. The slab was cut from the crystal at rev-vdW-DF2's lattice (a = 4.094 Å), and is 7.3 Å thick, with its lowest 50% of atoms held and Al and Sc outermost. In rev-vdW-DF2 it had the lowest surface energy of 9 endings of 5 low-index faces that aren't polar, each in its smallest cell, at chemical potentials midway between those of the film's equilibria with its two neighbouring solids. In rev-vdW-DF2's tests of this slab with Cl, CO and an adatom, a finer k-mesh than the energies' moved an energy of adsorption by up to 0.03 eV (2.3%), a wider cell (where the site was the same) by 0.04 eV (2.8%), and more held layers by 0.11 eV (7.6%), where the percentages are of those energies' mean size.", "method": "Plane-wave PAW DFT. rev-vdW-DF2 made the structures and vibrations, from starts that learned potentials proposed, and r²SCAN+rVV10, optB88-vdW and RPBE are single points on those structures. optB88-vdW is close kin to rev-vdW-DF2, so their agreement shows little, and RPBE has no dispersion, so it binds large fragments too weakly. A star marks what is adsorbed. Each fragment is alone in its cell on a clean face, where a film that grows is crowded and rough. Energies are electronic, with no zero-point energy unless they say so. The slab is Al48Sc16, with its lowest 32 atoms held, in a cell of 1.16 nm² by 25 Å, with a dipole correction. Its k-mesh is 2×2 shifted for structures and 3×3 shifted for energies, which are extrapolated from a Gaussian smearing of 0.2 eV. Each energy had a search for lower electronic states. rev-vdW-DF2's also tested for a magnet, and the other methods have spin only where it found one. Free molecules and solids were relaxed in rev-vdW-DF2 too, in cells and meshes of their own, and each method has one cutoff for them and the slab. Atoms count as bonded within 1.22 times the sum of their covalent radii plus 0.1 Å, and hollows of different stacking aren't told apart. Wavenumbers are with the slab held still, so by the reduced mass the stretch of a bond to one of its atoms is too low, by up to about half where that atom is much the lighter.", "search": "The learned potential PET-MAD relaxed 112 starts, which were made by docking it at random sites. It then tried 64 changes to the lowest. Another learned potential relaxed 144 more starts. DFT relaxed 5 of the proposed structures.", "known_errors": ["Against 9 binding energies of H, O and small molecules on Ru, Rh and Ir, derived from measurements, the mean absolute error was 0.33 eV (29% of the mean size) in rev-vdW-DF2, 0.49 (43%) in r²SCAN+rVV10, 0.33 (29%) in optB88-vdW and 0.29 (25%) in RPBE. In rev-vdW-DF2, all of them were too strong. RPBE's error is mostly that of NH₃ and two alkanes, which it binds too weakly or not at all. In rev-vdW-DF2, 7 differences between them of over 0.2 eV (0.61 on average) were 25% off, and 100% had the right sign. So rev-vdW-DF2 missed our pass mark (0.2 eV and 25%, with differences under 50% off and 85% right in sign). Trends between faces are barely tested. No measured case had a halogen, a precursor or a large ligand, or was on Mo or a compound.", "A random 75 early fragments were searched again, about three times as hard and from another seed. In rev-vdW-DF2 that found a state over 0.1 eV lower (3% of a mean formation energy) in 6 of them, by at most 0.8 eV. The larger ones among them had had about 50 to 65 starts on PET-MAD, where later ones have 112."], "formation_energy_eV": {"reaction": "3 CH4(g) → CH3CH2CH2* + 2.5 H2(g)", "rev-vdW-DF2": 1.46, "r²SCAN+rVV10": 1.63, "optB88-vdW": 1.45, "RPBE": 2.45, "range": "1.00 eV, 57% of their mean size (0.18 eV without RPBE)", "signs": "agree"}, "in_rev-vdW-DF2": {"bonded": "C to 1 Al and 1 Sc; C to 1 Sc; H to 1 Sc (×2)", "bonds_to_the_slab_Å": {"C1–Al(s)": [2.14], "C1–Sc(s)": [2.61], "C4–Sc(s)": [2.43], "H5–Sc(s)": [2.24], "H6–Sc(s)": [2.23]}, "own_bonds_Å": {"C1–C4": 1.53, "C4–C7": 1.53}, "bader_charge_e": -0.75, "bader_charges_e": {"C1": -0.67, "C4": -0.06, "C7": 0.04}, "work_function_eV": {"clean": 4.43, "with_it": 3.93}, "d_band_centre_of_the_bonded_atoms_when_clean_eV": 1.95, "largest_move_of_a_slab_atom_Å": 0.22, "wavenumbers_cm-1": "45 97 128 169 193 236 263 488 610 800 881 961 987 1043 1116 1198 1301 1338 1357 1377 1438 1440 1444 2668 2711 2892 2941 2946 3013 3013", "poses_and_their_eV_above_it_on_the_structures_mesh": [["C to 1 Al and 1 Sc; C to 1 Sc; H to 1 Sc (×2)", 0.0], ["C to 1 Al and 1 Sc; H to 1 Sc", 0.11]], "structure_Å": "C1 0.00 0.00 1.90; H2 1.01 -0.09 2.36; H3 -0.61 -0.85 2.26; C4 -0.62 1.29 2.42; H5 -1.68 1.40 2.05; H6 -0.05 2.19 2.05; C7 -0.68 1.42 3.94; H8 -1.15 2.37 4.24; H9 0.33 1.38 4.36; H10 -1.26 0.60 4.37; Sc(s) -0.77 1.62 0.01; Al(s) 0.68 -0.81 0.04"}, "run_times": ["a search for a fragment's poses with the learned potential PET-MAD (74 atoms): 736 s on 16 vCPUs (AMD EPYC).", "relaxations with a learned potential, and not DFT (74 atoms): 22 s on one shared H100.", "rev-vdW-DF2 relaxation of a slab, 6 runs (64 to 74 atoms): 17 to 178 s each on 16 vCPUs (AMD EPYC, Intel Xeon).", "rev-vdW-DF2 single point on a slab, with a search for lower electronic states, 3 runs (64 to 74 atoms): 14 to 169 s each on 16 vCPUs (AMD EPYC).", "r²SCAN+rVV10 single point on a slab, with a search for lower electronic states, 2 runs (64 to 74 atoms): 59 to 120 s each on 16 vCPUs (AMD EPYC).", "optB88-vdW single point on a slab, with a search for lower electronic states, 2 runs (64 to 74 atoms): 23 to 63 s each on 16 vCPUs (AMD EPYC).", "RPBE single point on a slab, with a search for lower electronic states, 2 runs (64 to 74 atoms): 12 to 39 s each on 16 vCPUs (AMD EPYC).", "rev-vdW-DF2 force constants of an adsorbate by finite differences in the DFT code, 2 runs (74 atoms): 337 to 338 s each on 16 vCPUs (AMD EPYC)."]}